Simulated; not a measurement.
{"formula": "BaSn2IF5", "space_group": "Pmma", "property": "refractive index and optical absorption", "method": {"name": "r²SCAN by independent particles, moved to HSE06's gap, without excitons, local fields, phonons or spin–orbit coupling", "program": "dft", "known_error": "In our tests on 54 crystals with direct gaps over 1.2 eV, it missed the refractive index measured below the gap by 3% on average, while Abbe numbers were about a quarter too high, and absorption near the edge was often only half the measured."}, "notes": ["Local fields would lower the index and the absorption most for light polarised perpendicular to its layers. In our tests on four layered semiconductors, that index less the one within the layers was 0.2 to 0.6 too high, so a large birefringence may be half the real one, and a small one many times too small or of the wrong sign. If p, d or f levels of I form a band edge, spin–orbit coupling mixes them, which can brighten a weak or forbidden transition, though not one that parity forbids, and can shrink the spread between polarisations.", "The onsets share the error of HSE06's gap. In our tests on 31 oxides and halides of Zn, Cd, Ga, In, Ge, Sn or Sb, HSE06's gap was nearly always narrower than the measured one, by 0.55 eV on average.", "The remaining notes are on the crystal's structure and ground state.", "The gap of a halide in r²SCAN is typically 25 to 35% too narrow, by our tests.", "With spin–orbit coupling a gap in r²SCAN is usually too narrow, so it needn't be nearer the real one than the gap without."], "caution": "Some of these results are doubtful; see the notes after them.", "structure": {"cell": {"a": 9.259, "b": 4.251, "c": 9.384}, "sites": [["Ba", "2e", 0.25, 0, 0.0307], ["Sn", "4j", 0.0386, 0.5, 0.7084], ["I", "2e", 0.25, 0, 0.4233], ["F", "2f", 0.25, 0.5, 0.8372], ["F", "4i", 0.0597, 0, 0.8096], ["F", "4j", 0.0975, 0.5, 0.1159]], "relaxed_in": "r²SCAN", "starting_structure": "a calculated one from the Open Quantum Materials Database"}, "values": {"refractive_index_at_long_wavelengths": 2.02, "electronic_permittivity": 4.06, "refractive_index_at_589_nm": 2.11, "refractive_index_at_589_nm_by_polarisation": {"along a": 2.21, "along b": 2.13, "along c": 1.98}, "birefringence_at_long_wavelengths": 0.165, "birefringence_at_589_nm": 0.227, "abbe_number": 14, "onset_of_direct_absorption_at_1_per_μm_eV": 3.66, "onset_above_band_gap_eV": 0.27, "onset_of_direct_absorption_at_10_per_μm_eV": 4.1, "direct_absorption_at_589_nm_per_μm": 0, "efficiency_of_an_ideal_solar_cell_0.5_μm_thick_by_direct_absorption_percent": 0.7}, "ground_state": {"method": "r²SCAN", "program": "dft", "energy_above_hull_meV_per_atom": 0, "magnetic_order": "none"}, "notes_on_the_results": {"notes": ["Every transition is moved up by 0.45 eV, which makes the least direct gap 3.39 eV, as in HSE06. That is also its band gap.", "The transition across r²SCAN's least direct gap, at Γ, is forbidden or nearly so: its Kane energy 2|p|²/m is under 0.01 eV. The first transition at that point whose mean Kane energy is 1 eV or more lies 0.25 eV higher.", "Some polarisation reaches 1 per μm at 3.62 eV, and at 4.02 eV all of them do, a spread of 0.40 eV. By axis, it is first reached at 3.62 eV along a, 3.91 eV along b and 4.02 eV along c.", "Up to 10 eV, the mean ε₂, smoothed, has peaks of 6.0 at 4.3 eV, 4.6 at 4.9 eV, 6.6 at 5.8 eV and 2.8 at 8.9 eV.", "Spin–orbit coupling, which is left out, narrows the least direct gap by 0.18 eV, and may move the onsets by as much."]}, "run_times": {"this_property": ["HSE06 single point with band energies (18 atoms, 32 k-points, bands at 1 k-point): 39 s on 16 vCPUs (AMD EPYC).", "r²SCAN single point with independent-particle optics, 2 runs (18 atoms, 63 k-points): 31 s (1 k-point for the optics, 44 empty bands) and 11 min (81 empty bands) on 4 vCPUs (AMD EPYC).", "Together these used 56 vCPU-minutes."]}}